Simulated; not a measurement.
{"formula": "Ga2O3", "space_group": "C2/m", "property": "band gap under pressure", "method": {"name": "r²SCAN, from cells of slightly less and more volume with the shape and atoms relaxed, at 0 K", "program": "dft", "known_error": "In our tests of r²SCAN on nine mostly stiff crystals without moments, the gap's dE/d ln V was on average 1.0 eV from the measured one and its dE/dP 7 meV per GPa, though a soft crystal's error per GPa can be many times that."}, "notes": ["The remaining notes are on the crystal's structure and ground state.", "The gap in r²SCAN is typically 20 to 30% too narrow, by our tests."], "values": {"gap_slope_with_pressure_meV_per_GPa": 44.8, "gap_slope_with_log_volume_eV": -8.12, "least_direct_gap_slope_with_log_volume_eV": -8.3, "hydrostatic_bulk_modulus_GPa": 181}, "measured": ["The measured bulk modulus is 182.6 GPa, by resonant ultrasound spectroscopy, on a single crystal (Adachi et al., Journal of Applied Physics, 2018).", "Crystals usually soften as they warm, so a modulus that is measured at room temperature tends to lie below the true one at 0 K.", "Measured: bulk modulus 185 GPa (β, 298 K, Voigt average of measured single-crystal stiffnesses).", "Measured: bulk modulus 185 GPa (β, Voigt average from measured single-crystal stiffnesses)."], "structure": {"cell": {"a": 12.257, "b": 3.039, "c": 5.808, "beta": 103.8}, "sites": [["Ga", "4i", 0.0905, 0, 0.2948], ["Ga", "4i", 0.3413, 0, 0.1855], ["O", "4i", 0.1642, 0, 0.6091], ["O", "4i", 0.1733, 0, 0.0635], ["O", "4i", 0.4963, 0, 0.7562]], "relaxed_in": "r²SCAN", "starting_structure": "a measured one from the Crystallography Open Database"}, "ground_state": {"method": "r²SCAN", "program": "dft", "energy_above_hull_meV_per_atom": 0, "band_gap_eV": 3.02, "magnetic_order": "none"}, "notes_on_the_results": {"notes": ["With 2% less and more volume (steps of 0.02 in ln V), and the shape and atoms relaxed, the pressure changes by +3.77 and −3.49 GPa, which is a bulk modulus of 181 GPa. Each 1% of volume changes a by 0.44%, b by 0.29% and c by 0.27%, and the angles too.", "The r²SCAN gap changes by +164 meV when squeezed and by −161 meV when stretched, so dE/d ln V is −8.12 eV and dE/dP is 44.8 meV per GPa.", "The least direct gap changes by +166 meV when squeezed and by −167 meV when stretched, so its dE/d ln V is −8.30 eV and its dE/dP is 45.8 meV per GPa."]}, "run_times": {"this_property": ["r²SCAN relaxation in a fixed cell, 9 runs (10 atoms, 405 k-points): from 7 s (2 steps) to 58 s (7 steps) on 16 vCPUs, summing to 3.2 min.", "r²SCAN single point with band energies, 3 runs (10 atoms, 96 k-points, bands at 87 k-points): 7 s each on 4 vCPUs (AMD EPYC), summing to 21 s.", "Together these used 52 vCPU-minutes."]}}